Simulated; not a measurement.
{"series": "on several surfaces: first AlMe₃ monomer dissociates at its bond to Me; and in this step the fragment gives Me to the face", "what_changes": "the surface", "about": "These values are gathered from the members' own records, and the series may have further members that aren't given here. A pair of members is compared in the methods that have both. The methods disagree on it if two put it in opposite orders, each by more than any stated margin, and it's otherwise too close to tell if one is within that margin. Signs are counted likewise. A percentage is null where the mean size is within the margin. Agreement between methods doesn't show that they're right.", "quantities": [{"quantity": "the barrier from the lowest earlier minimum on the surface to the saddle, in eV", "methods_and_checks": [{"for": ["bare Al(111)", "bare Cu(111)", "bare Ge(100), with buckled dimers (p(2×2))", "bare Mo(110)", "bare Pt(111)", "bare Ru(0001)", "bare Ta(110)", "bare TiN(100)", "bare W(110)", "bare amorphous InGaZnO₄", "bare anatase TiO₂(101)", "bare cubic TaN(100), distorted", "bare wurtzite ZnO(10-10)", "bare α-Al₂O₃(0001)"], "about": "Plane-wave PAW DFT on slabs in the DFT code, with no zero-point terms. A learned potential proposed the structures, r²SCAN+rVV10 converged them, and any other method is a single point on those. This sort of step hasn't been checked against measurements. Where 17 of our saddles' energies from the gas were set against experiments, mostly for small molecules on silicon and metals, r²SCAN+rVV10 was off by 0.38 eV on average (70% of their mean size), and too low in 16. On the same structures the error was 0.30 eV (55%) in rev-vdW-DF2, 0.28 eV (51%) in RPBE. RPBE has no dispersion term, so can put a state that dispersion binds, as it does a large adsorbed molecule, far too high. The methods' agreement is therefore also counted without it."}, {"for": ["bare Co(0001)", "bare Rh(111)"], "about": "Plane-wave PAW DFT on slabs in the DFT code, with no zero-point terms. A learned potential proposed the structures, r²SCAN+rVV10 converged them, and any other method is a single point on those. This sort of step hasn't been checked against measurements. Where 17 of our saddles' energies from the gas were set against experiments, mostly for small molecules on silicon and metals, r²SCAN+rVV10 was off by 0.38 eV on average (70% of their mean size), and too low in 16. On the same structures the error was 0.30 eV (55%) in rev-vdW-DF2, 0.28 eV (51%) in RPBE. The methods' agreement is therefore also counted without them."}], "members": [{"member": "bare Al(111)", "r²SCAN+rVV10": 0.29, "rev-vdW-DF2": 0.28, "RPBE": 0.37}, {"member": "bare Co(0001)", "r²SCAN+rVV10": 0.09, "rev-vdW-DF2": 0.09, "RPBE": 0.26}, {"member": "bare Cu(111)", "r²SCAN+rVV10": 0.49, "rev-vdW-DF2": 0.59, "RPBE": 0.78}, {"member": "bare Ge(100), with buckled dimers (p(2×2))", "r²SCAN+rVV10": 0.78, "HSE06-D3(BJ)": 0.81, "rev-vdW-DF2": 0.73, "RPBE": 0.84}, {"member": "bare Mo(110)", "note": "Its own record lists a doubt. It counts from a metastable form of the surface, which other members may not.", "r²SCAN+rVV10": 0.02, "rev-vdW-DF2": 0.03, "RPBE": 0.07}, {"member": "bare Pt(111)", "note": "Its own record says why its value may be off, so it's left out here."}, {"member": "bare Rh(111)", "note": "Its own record lists a doubt. It counts from a metastable form of the surface, which other members may not.", "r²SCAN+rVV10": 0.01, "rev-vdW-DF2": 0.01, "RPBE": 0.04}, {"member": "bare Ru(0001)", "note": "Its own record says why its value may be off, so it's left out here."}, {"member": "bare Ta(110)", "note": "Its own record lists a doubt.", "r²SCAN+rVV10": 0.04, "rev-vdW-DF2": 0.02, "RPBE": 0.01}, {"member": "bare TiN(100)", "note": "Its own record lists a doubt. Its saddle is very loose, or another motion's. The program warned of one of its states in rev-vdW-DF2 and RPBE.", "r²SCAN+rVV10": 1.33, "rev-vdW-DF2": 1.26, "RPBE": 1.34}, {"member": "bare W(110)", "note": "Its own record lists a doubt. It counts from a metastable form of the surface, which other members may not.", "r²SCAN+rVV10": 0.0, "rev-vdW-DF2": 0.01, "RPBE": 0.02}, {"member": "bare amorphous InGaZnO₄", "note": "It lies at whichever site of one amorphous patch its own search chose, so a difference from another member can be that of their sites.", "r²SCAN+rVV10": 0.33, "HSE06-D3(BJ)": 0.36, "rev-vdW-DF2": 0.31, "RPBE": 0.23, "ωB97M-V": 0.33}, {"member": "bare anatase TiO₂(101)", "r²SCAN+rVV10": 0.67, "HSE06-D3(BJ)": 0.59, "rev-vdW-DF2": 0.73, "RPBE": 0.83, "ωB97M-V": 0.56}, {"member": "bare cubic TaN(100), distorted", "note": "No path was found."}, {"member": "bare wurtzite ZnO(10-10)", "r²SCAN+rVV10": 0.59, "HSE06-D3(BJ)": 0.66, "rev-vdW-DF2": 0.36, "RPBE": 0.19, "ωB97M-V": 0.62}, {"member": "bare α-Al₂O₃(0001)", "note": "Its own record lists a doubt.", "r²SCAN+rVV10": 0.02, "HSE06-D3(BJ)": 0.01, "rev-vdW-DF2": -0.02, "RPBE": -0.05, "ωB97M-V": -0.03}], "agreement": {"margin": 0.03, "rev-vdW-DF2 against r²SCAN+rVV10": {"on_each_member's_sign": {"agree": 8, "disagree": 0, "too_close_to_tell": 5}, "on_each_pair's_order": {"agree": 65, "disagree": 1, "too_close_to_tell": 12}, "mean_difference": -0.02, "mean_absolute_difference_as_percent_of_the_mean_size": 13.3, "mean_absolute_difference_in_changes_between_members_as_percent_of_their_mean_size": 17.8}, "HSE06-D3(BJ) against r²SCAN+rVV10": {"on_each_member's_sign": {"agree": 4, "disagree": 0, "too_close_to_tell": 1}, "on_each_pair's_order": {"agree": 9, "disagree": 1}, "mean_difference": 0.008, "mean_absolute_difference_as_percent_of_the_mean_size": 9.2, "mean_absolute_difference_in_changes_between_members_as_percent_of_their_mean_size": 18.3}, "ωB97M-V against r²SCAN+rVV10": {"on_each_member's_sign": {"agree": 3, "disagree": 0, "too_close_to_tell": 1}, "on_each_pair's_order": {"agree": 5, "disagree": 1}, "mean_difference": -0.0325, "mean_absolute_difference_as_percent_of_the_mean_size": 11.8, "mean_absolute_difference_in_changes_between_members_as_percent_of_their_mean_size": 21.3}, "RPBE against r²SCAN+rVV10": {"on_each_member's_sign": {"agree": 8, "disagree": 0, "too_close_to_tell": 5}, "on_each_pair's_order": {"agree": 61, "disagree": 5, "too_close_to_tell": 12}, "mean_difference": 0.0208, "mean_absolute_difference_as_percent_of_the_mean_size": 31.5, "mean_absolute_difference_in_changes_between_members_as_percent_of_their_mean_size": 39.8}}}, {"quantity": "the largest rise on the whole way from the reactants to the products, any desorption included, in eV", "methods_and_checks": [{"for": ["bare Al(111)", "bare Cu(111)", "bare Ge(100), with buckled dimers (p(2×2))", "bare Mo(110)", "bare Pt(111)", "bare Ru(0001)", "bare Ta(110)", "bare TiN(100)", "bare W(110)", "bare amorphous InGaZnO₄", "bare anatase TiO₂(101)", "bare cubic TaN(100), distorted", "bare wurtzite ZnO(10-10)", "bare α-Al₂O₃(0001)"], "about": "Plane-wave PAW DFT on slabs in the DFT code, with no zero-point terms. A learned potential proposed the structures, r²SCAN+rVV10 converged them, and any other method is a single point on those. This sort of step hasn't been checked against measurements. Where 17 of our saddles' energies from the gas were set against experiments, mostly for small molecules on silicon and metals, r²SCAN+rVV10 was off by 0.38 eV on average (70% of their mean size), and too low in 16. On the same structures the error was 0.30 eV (55%) in rev-vdW-DF2, 0.28 eV (51%) in RPBE. RPBE has no dispersion term, so can put a state that dispersion binds, as it does a large adsorbed molecule, far too high. The methods' agreement is therefore also counted without it."}, {"for": ["bare Co(0001)", "bare Rh(111)"], "about": "Plane-wave PAW DFT on slabs in the DFT code, with no zero-point terms. A learned potential proposed the structures, r²SCAN+rVV10 converged them, and any other method is a single point on those. This sort of step hasn't been checked against measurements. Where 17 of our saddles' energies from the gas were set against experiments, mostly for small molecules on silicon and metals, r²SCAN+rVV10 was off by 0.38 eV on average (70% of their mean size), and too low in 16. On the same structures the error was 0.30 eV (55%) in rev-vdW-DF2, 0.28 eV (51%) in RPBE. The methods' agreement is therefore also counted without them."}], "members": [{"member": "bare Al(111)", "r²SCAN+rVV10": 0.29, "rev-vdW-DF2": 0.28, "RPBE": 0.37}, {"member": "bare Co(0001)", "r²SCAN+rVV10": 0.09, "rev-vdW-DF2": 0.09, "RPBE": 0.26}, {"member": "bare Cu(111)", "r²SCAN+rVV10": 0.49, "rev-vdW-DF2": 0.59, "RPBE": 0.78}, {"member": "bare Ge(100), with buckled dimers (p(2×2))", "r²SCAN+rVV10": 0.78, "HSE06-D3(BJ)": 0.81, "rev-vdW-DF2": 0.73, "RPBE": 0.84}, {"member": "bare Mo(110)", "note": "Its own record lists a doubt. It counts from a metastable form of the surface, which other members may not.", "r²SCAN+rVV10": 0.02, "rev-vdW-DF2": 0.03, "RPBE": 0.07}, {"member": "bare Pt(111)", "note": "Its own record says why its value may be off, so it's left out here."}, {"member": "bare Rh(111)", "note": "Its own record lists a doubt. It counts from a metastable form of the surface, which other members may not.", "r²SCAN+rVV10": 0.01, "rev-vdW-DF2": 0.01, "RPBE": 0.04}, {"member": "bare Ru(0001)", "note": "Its own record says why its value may be off, so it's left out here."}, {"member": "bare Ta(110)", "note": "Its own record lists a doubt.", "r²SCAN+rVV10": 0.04, "rev-vdW-DF2": 0.02, "RPBE": 0.01}, {"member": "bare TiN(100)", "note": "Its own record lists a doubt. Its saddle is very loose, or another motion's. The program warned of one of its states in rev-vdW-DF2 and RPBE.", "r²SCAN+rVV10": 1.33, "rev-vdW-DF2": 1.26, "RPBE": 1.34}, {"member": "bare W(110)", "note": "Its own record lists a doubt. It counts from a metastable form of the surface, which other members may not.", "r²SCAN+rVV10": 0.0, "rev-vdW-DF2": 0.01, "RPBE": 0.02}, {"member": "bare amorphous InGaZnO₄", "note": "It lies at whichever site of one amorphous patch its own search chose, so a difference from another member can be that of their sites.", "r²SCAN+rVV10": 0.33, "HSE06-D3(BJ)": 0.36, "rev-vdW-DF2": 0.31, "RPBE": 0.23, "ωB97M-V": 0.33}, {"member": "bare anatase TiO₂(101)", "r²SCAN+rVV10": 0.67, "HSE06-D3(BJ)": 0.59, "rev-vdW-DF2": 0.73, "RPBE": 0.83, "ωB97M-V": 0.56}, {"member": "bare cubic TaN(100), distorted", "note": "No path was found."}, {"member": "bare wurtzite ZnO(10-10)", "r²SCAN+rVV10": 0.59, "HSE06-D3(BJ)": 0.66, "rev-vdW-DF2": 0.36, "RPBE": 0.19, "ωB97M-V": 0.62}, {"member": "bare α-Al₂O₃(0001)", "note": "Its own record lists a doubt.", "r²SCAN+rVV10": 0.02, "HSE06-D3(BJ)": 0.01, "rev-vdW-DF2": 0.0, "RPBE": 0.0, "ωB97M-V": 0.0}], "agreement": {"margin": 0.03, "rev-vdW-DF2 against r²SCAN+rVV10": {"on_each_member's_sign": {"agree": 8, "disagree": 0, "too_close_to_tell": 5}, "on_each_pair's_order": {"agree": 65, "disagree": 1, "too_close_to_tell": 12}, "mean_difference": -0.0185, "mean_absolute_difference_as_percent_of_the_mean_size": 12.9, "mean_absolute_difference_in_changes_between_members_as_percent_of_their_mean_size": 17.5}, "HSE06-D3(BJ) against r²SCAN+rVV10": {"on_each_member's_sign": {"agree": 4, "disagree": 0, "too_close_to_tell": 1}, "on_each_pair's_order": {"agree": 9, "disagree": 1}, "mean_difference": 0.008, "mean_absolute_difference_as_percent_of_the_mean_size": 9.2, "mean_absolute_difference_in_changes_between_members_as_percent_of_their_mean_size": 18.3}, "ωB97M-V against r²SCAN+rVV10": {"on_each_member's_sign": {"agree": 3, "disagree": 0, "too_close_to_tell": 1}, "on_each_pair's_order": {"agree": 5, "disagree": 1}, "mean_difference": -0.025, "mean_absolute_difference_as_percent_of_the_mean_size": 9.9, "mean_absolute_difference_in_changes_between_members_as_percent_of_their_mean_size": 19.9}, "RPBE against r²SCAN+rVV10": {"on_each_member's_sign": {"agree": 8, "disagree": 0, "too_close_to_tell": 5}, "on_each_pair's_order": {"agree": 61, "disagree": 5, "too_close_to_tell": 12}, "mean_difference": 0.0246, "mean_absolute_difference_as_percent_of_the_mean_size": 30.5, "mean_absolute_difference_in_changes_between_members_as_percent_of_their_mean_size": 38.7}}}, {"quantity": "the reaction energy, in eV", "methods_and_checks": [{"for": ["bare Al(111)", "bare Cu(111)", "bare Ge(100), with buckled dimers (p(2×2))", "bare Mo(110)", "bare Pt(111)", "bare Ru(0001)", "bare Ta(110)", "bare TiN(100)", "bare W(110)", "bare amorphous InGaZnO₄", "bare anatase TiO₂(101)", "bare cubic TaN(100), distorted", "bare wurtzite ZnO(10-10)", "bare α-Al₂O₃(0001)"], "about": "Plane-wave PAW DFT on slabs in the DFT code, with no zero-point terms. A learned potential proposed the structures, r²SCAN+rVV10 converged them, and any other method is a single point on those. This sort of step hasn't been checked against measurements. Where 17 of our saddles' energies from the gas were set against experiments, mostly for small molecules on silicon and metals, r²SCAN+rVV10 was off by 0.38 eV on average (70% of their mean size), and too low in 16. On the same structures the error was 0.30 eV (55%) in rev-vdW-DF2, 0.28 eV (51%) in RPBE. RPBE has no dispersion term, so can put a state that dispersion binds, as it does a large adsorbed molecule, far too high. The methods' agreement is therefore also counted without it."}, {"for": ["bare Co(0001)", "bare Rh(111)"], "about": "Plane-wave PAW DFT on slabs in the DFT code, with no zero-point terms. A learned potential proposed the structures, r²SCAN+rVV10 converged them, and any other method is a single point on those. This sort of step hasn't been checked against measurements. Where 17 of our saddles' energies from the gas were set against experiments, mostly for small molecules on silicon and metals, r²SCAN+rVV10 was off by 0.38 eV on average (70% of their mean size), and too low in 16. On the same structures the error was 0.30 eV (55%) in rev-vdW-DF2, 0.28 eV (51%) in RPBE. The methods' agreement is therefore also counted without them."}], "members": [{"member": "bare Al(111)", "r²SCAN+rVV10": 0.17, "rev-vdW-DF2": 0.14, "RPBE": 0.21}, {"member": "bare Co(0001)", "r²SCAN+rVV10": -0.55, "rev-vdW-DF2": -0.46, "RPBE": -0.26}, {"member": "bare Cu(111)", "r²SCAN+rVV10": 0.17, "rev-vdW-DF2": 0.32, "RPBE": 0.49}, {"member": "bare Ge(100), with buckled dimers (p(2×2))", "r²SCAN+rVV10": -0.58, "HSE06-D3(BJ)": -0.6, "rev-vdW-DF2": -0.38, "RPBE": -0.3}, {"member": "bare Mo(110)", "note": "Its own record lists a doubt. It counts from a metastable form of the surface, which other members may not.", "r²SCAN+rVV10": -0.78, "rev-vdW-DF2": -0.7, "RPBE": -0.55}, {"member": "bare Pt(111)", "note": "Its value was withheld."}, {"member": "bare Rh(111)", "note": "Its own record lists a doubt. It counts from a metastable form of the surface, which other members may not.", "r²SCAN+rVV10": -0.28, "rev-vdW-DF2": -0.31, "RPBE": -0.13}, {"member": "bare Ru(0001)", "note": "Its own record says why its value may be off, so it's left out here."}, {"member": "bare Ta(110)", "note": "Its own record lists a doubt.", "r²SCAN+rVV10": -0.54, "rev-vdW-DF2": -0.6, "RPBE": -0.72}, {"member": "bare TiN(100)", "note": "Its own record lists a doubt. The program warned of one of its states in rev-vdW-DF2 and RPBE.", "r²SCAN+rVV10": 0.88, "rev-vdW-DF2": 0.91, "RPBE": 0.99}, {"member": "bare W(110)", "note": "Its own record lists a doubt. It counts from a metastable form of the surface, which other members may not.", "r²SCAN+rVV10": -0.87, "rev-vdW-DF2": -0.77, "RPBE": -0.71}, {"member": "bare amorphous InGaZnO₄", "note": "It lies at whichever site of one amorphous patch its own search chose, so a difference from another member can be that of their sites.", "r²SCAN+rVV10": -0.5, "HSE06-D3(BJ)": -0.52, "rev-vdW-DF2": -0.61, "RPBE": -0.83, "ωB97M-V": -0.56}, {"member": "bare anatase TiO₂(101)", "r²SCAN+rVV10": 0.2, "HSE06-D3(BJ)": 0.11, "rev-vdW-DF2": 0.29, "RPBE": 0.43, "ωB97M-V": 0.08}, {"member": "bare cubic TaN(100), distorted", "note": "Its own record lists a doubt.", "r²SCAN+rVV10": -0.03, "rev-vdW-DF2": -0.15, "RPBE": 0.1}, {"member": "bare wurtzite ZnO(10-10)", "r²SCAN+rVV10": -0.08, "HSE06-D3(BJ)": -0.06, "rev-vdW-DF2": -0.09, "RPBE": -0.15, "ωB97M-V": -0.01}, {"member": "bare α-Al₂O₃(0001)", "note": "Other bonds changed too, so its value isn't this step's."}], "agreement": {"margin": 0.03, "rev-vdW-DF2 against r²SCAN+rVV10": {"on_each_member's_sign": {"agree": 12, "disagree": 0, "too_close_to_tell": 1}, "on_each_pair's_order": {"agree": 68, "disagree": 4, "too_close_to_tell": 6}, "mean_difference": 0.0292, "mean_absolute_difference_as_percent_of_the_mean_size": 19.5, "mean_absolute_difference_in_changes_between_members_as_percent_of_their_mean_size": 20.7}, "HSE06-D3(BJ) against r²SCAN+rVV10": {"on_each_member's_sign": {"agree": 4, "disagree": 0}, "on_each_pair's_order": {"agree": 6, "disagree": 0}, "mean_difference": -0.0275, "mean_absolute_difference_as_percent_of_the_mean_size": 11.0, "mean_absolute_difference_in_changes_between_members_as_percent_of_their_mean_size": 12.0}, "ωB97M-V against r²SCAN+rVV10": {"on_each_member's_sign": {"agree": 2, "disagree": 0, "too_close_to_tell": 1}, "on_each_pair's_order": {"agree": 3, "disagree": 0}, "mean_difference": -0.0367, "mean_absolute_difference_as_percent_of_the_mean_size": 32.1, "mean_absolute_difference_in_changes_between_members_as_percent_of_their_mean_size": 27.1}, "RPBE against r²SCAN+rVV10": {"on_each_member's_sign": {"agree": 12, "disagree": 0, "too_close_to_tell": 1}, "on_each_pair's_order": {"agree": 64, "disagree": 7, "too_close_to_tell": 7}, "mean_difference": 0.105, "mean_absolute_difference_as_percent_of_the_mean_size": 44.8, "mean_absolute_difference_in_changes_between_members_as_percent_of_their_mean_size": 38.6}}}]}